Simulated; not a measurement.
{"formula": "C14H23NOSi", "space_group": "P-1", "property": "Bader charges", "method": {"name": "r²SCAN+rVV10, with Bader's analysis of the density", "program": "our DFT code", "known_error": "In our tests on over 100 crystals, our DFT code's and VASP's mean charges of an element differed by 0.01 e in the median, and by about 0.3 e at most, in perchlorates, where our DFT code's match a calculation with all the electrons."}, "notes": ["Sites are numbered by element in the order of the structure's list, and are given only where an element's atoms differ by 0.05 e or more.", "A Bader charge is not an oxidation state: in a salt it's usually smaller, and in an alloy it also counts how the atoms share the space.", "Our own script averages the atoms' charges, and gives any maximum of the density on a bond between two like atoms of a non-metal or metalloid to those atoms.", "The remaining notes are on the crystal's structure and ground state.", "In a crystal of molecules, the gap in r²SCAN+rVV10 was typically 35 to 45% narrower than by G₀W₀ in our tests."], "structure": {"cell": {"a": 6.55, "b": 9.323, "c": 12.055, "alpha": 107.31, "beta": 102.81, "gamma": 98.02}, "sites": [["N", "2i", 0.1533, 0.2709, 0.0158], ["H", "2i", -0.0052, 0.3626, 0.4956], ["H", "2i", 0.0172, 0.155, 0.3271], ["H", "2i", 0.0606, 0.8747, 0.4504], ["H", "2i", 0.0814, 0.9413, 0.8315], ["H", "2i", 0.134, 0.5388, 0.1579], ["H", "2i", 0.1323, 0.4697, 0.3417], ["H", "2i", 0.1239, 0.2256, 0.2254], ["H", "2i", 0.1703, 0.6588, 0.8501], ["H", "2i", 0.2053, 0.1741, 0.5425], ["H", "2i", 0.201, 0.1067, 0.7267], ["H", "2i", 0.259, 0.6651, 0.3823], ["H", "2i", 0.2395, 0.9253, 0.0278], ["H", "2i", 0.2465, 0.6013, 0.6467], ["H", "2i", 0.2587, 0.5556, 0.9449], ["H", "2i", 0.3871, 0.4569, 0.5974], ["H", "2i", 0.3613, 0.9525, 0.6168], ["H", "2i", 0.4471, 0.09, 0.1085], ["H", "2i", 0.4356, 0.7754, 0.6067], ["H", "2i", 0.461, 0.1082, 0.4687], ["H", "2i", 0.4584, 0.3448, 0.8761], ["H", "2i", 0.4894, 0.9065, 0.1081], ["H", "2i", 0.4884, 0.4186, 0.178], ["H", "2i", 0.4919, 0.6987, 0.2661], ["Si", "2i", 0.2758, 1.008, 0.248], ["C", "2i", -0.0186, 0.4281, 0.7916], ["C", "2i", 0.0118, 0.2666, 0.7926], ["C", "2i", 0.0571, 0.3695, 0.5896], ["C", "2i", 0.063, 0.1215, 0.2427], ["C", "2i", 0.105, 0.5825, 0.3403], ["C", "2i", 0.0905, 0.2112, 0.5926], ["C", "2i", 0.0923, 0.2717, 0.9185], ["C", "2i", 0.1788, 0.2197, 0.7236], ["C", "2i", 0.1967, 0.5454, 0.85], ["C", "2i", 0.2709, 0.488, 0.6484], ["C", "2i", 0.3715, 0.9788, 0.1105], ["C", "2i", 0.3587, 0.4972, 0.7798], ["C", "2i", 0.392, 0.3388, 0.7826], ["C", "2i", 0.5052, 0.1057, 0.3861], ["O", "2i", 0.1884, 0.8391, 0.2624]], "relaxed_in": "r²SCAN+rVV10", "starting_structure": "a measured one from the Crystallography Open Database"}, "values": {"mean_charges_e": {"N": -1.29, "H": 0.01, "Si": 3.03, "C": -0.05, "O": -1.4}, "charges_of_unlike_sites_e": {"H1": -0.01, "H2": 0.01, "H3": 0.01, "H4": 0.03, "H5": 0.03, "H6": 0.0, "H7": 0.05, "H8": 0.01, "H9": -0.01, "H10": 0.0, "H11": 0.01, "H12": 0.04, "H13": -0.02, "H14": 0.0, "H15": -0.01, "H16": 0.02, "H17": 0.03, "H18": 0.02, "H19": 0.02, "H20": 0.0, "H21": 0.02, "H22": 0.03, "H23": 0.02, "C1": 0.04, "C2": 0.66, "C3": 0.05, "C4": -0.81, "C5": 0.01, "C6": 0.01, "C7": 0.94, "C8": 0.03, "C9": 0.0, "C10": 0.01, "C11": -0.81, "C12": 0.04, "C13": -0.01, "C14": -0.79}, "mean_basin_volumes_Å3": {"N": 22.5, "H": 7.0, "Si": 4.1, "C": 9.0, "O": 14.5}}, "ground_state": {"method": "r²SCAN+rVV10", "program": "our DFT code", "energy_above_hull_meV_per_atom": 148, "magnetic_order": "none"}, "notes_on_the_results": {"notes": ["The remaining notes are on the crystal's structure and ground state.", "Its volume ends 7% smaller than in the measured structure from which it began. The calculation leaves out thermal and zero-point expansion."]}, "run_times": {"this_property": ["Our DFT code, r²SCAN+rVV10 single point with Bader charges (80 atoms, 72 k-points): 44 s on 16 vCPUs (AMD EPYC)."]}}